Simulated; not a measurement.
{"formula": "Cr2FeIr", "space_group": "Immm", "property": "magnetic ground state among collinear orders", "method": {"name": "r²SCAN", "program": "dft", "known_error": "On metals of V to Ni other than oxides and halides in our tests, it told rightly whether a magnet has a net moment or is an antiferromagnet in 82 of 96, made strong magnets' net moments 14% too large on average, and gave moments to 13 of 22 that have no magnetic order. Its competing phases and elements may have used any of our builds. Put on one zero, their energies agreed within 0.13 meV per atom in nine of ten, but about one magnetic run in fifty ended in another state."}, "notes": ["The moments are spins alone, and a site's is that within a sphere whose radius is about 0.4 of its atom's shortest bond.", "The values with spin–orbit coupling rest on a further run, with no atom moved and the spins started along c. All the others leave it out.", "r²SCAN puts the magnetic metals Cr, Fe and Co too low in energy beside many of their compounds, so one that has been made can seem unstable, most of all where that element is among its competing phases.", "Plain r²SCAN's moments in the antiferromagnetic metals that we tested were about right where the measured ones are large, but 1 to 2 μB too high where those are about 2 μB or less. Plain r²SCAN also gives moments, small or large, to many metals that have no magnetic order.", "r²SCAN's large moments on Cr made several metals' volumes over 5% too large in our tests."], "caution": "Some of these results are doubtful; see the notes after them.", "values": {"magnetic_order": "antiferromagnetic", "kind_of_order_is_decided_in_this_method": true, "net_moment_μB_per_formula_unit": 0.0, "site_moments_μB": {"Cr": [2.75, -2.75], "Fe": [2.92, -2.92], "Ir": [0.26, -0.26]}, "with_spin_orbit": {"sizes_of_spin_moments_μB": {"Cr": 2.74, "Fe": 2.91, "Ir": 0.25}}, "without_it_on_the_same_k_points": {"sizes_of_spin_moments_μB": {"Cr": 2.75, "Fe": 2.92, "Ir": 0.26}}, "list_of_orders": [{"order": "the ground state's order (spins opposed in all of the Cr–Cr pairs at 2.59 Å, half of the Cr–Fe pairs at 2.70 Å and none of the Cr–Cr pairs at 3.97 Å)", "energy_meV_per_magnetic_atom": -448}, {"order": "spins opposed in all of the Cr–Cr pairs at 2.59 Å, half of the Cr–Fe pairs at 2.70 Å and all of the Cr–Cr pairs at 3.97 Å", "energy_meV_per_magnetic_atom": -343}, {"order": "Cr opposed to Fe (spins opposed in none of the Cr–Cr pairs at 2.59 Å, all of the Cr–Fe pairs at 2.70 Å and none of the Cr–Cr pairs at 3.97 Å)", "energy_meV_per_magnetic_atom": -242}, {"order": "parallel spins (2.1 μB on Cr)", "energy_meV_per_magnetic_atom": 0}]}, "structure": {"cell": {"a": 3.545, "b": 3.777, "c": 7.945}, "sites": [["Cr", "4i", 0, 0, 0.2439], ["Fe", "2b", 0, 0.5, 0.5], ["Ir", "2d", 0.5, 0, 0.5]], "relaxed_in": "r²SCAN", "starting_structure": "a calculated one from the Alexandria database"}, "ground_state": {"method": "r²SCAN", "program": "dft", "energy_above_hull_meV_per_atom": 101}, "notes_on_the_results": {"notes": ["By their coarse meshes of k-points, the list's energies can be several meV off.", "The crystal's relaxation began in space group I4/mmm with 4 atoms in the primitive cell, and didn't keep that symmetry.", "Spins are opposed in all of the Cr–Cr pairs at 2.59 Å and in all of the Cr–Fe pairs at 2.63 Å. The spins form alternating (100) layers, 1.8 Å apart.", "This is the lowest state found from 21 collinear starts. The list's distances and energies, per Cr or Fe atom, are from rougher runs with fewer k-points, on one structure from earlier in the search, far from the final one. With the two compared states relaxed and with the full k-points, this state lies 113 meV per Cr or Fe atom below the state that parallel spins led to. Some spins of a parallel start turned over by themselves, so there is no relaxed parallel state to compare with. The list leaves out further states, from −208 up."]}}